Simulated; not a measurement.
{"series": "O on the dangling bonds in a stack of Al₂O₃ on Si(001)", "what_changes": "the site", "about": "These values are gathered from the members' own records, and the series may have further members that aren't given here. A pair of members is compared in the methods that have both. The methods disagree on it if two put it in opposite orders, each by more than any stated margin, and it's otherwise too close to tell if one is within that margin. Signs are counted likewise. A percentage is null where the mean size is within the margin. Agreement between methods doesn't show that they're right.", "quantities": [{"quantity": "the binding energy against the free atoms or radicals, in eV, with the Fermi level at mid-gap in Si", "methods_and_checks": ["Plane-wave PAW DFT, with waves that fade out about a cutoff of 510 eV and end at 561, the one k-point (¼, ¼, ¼) and 0.01 eV of Gaussian smearing. The meta-GGA r²SCAN and the screened hybrid HSE06 each relaxed all the atoms, at a fixed lattice. The learned potential PET-MAD proposed the forms. Each defect is in its lowest held charge, and a group such as OH is whole unless a note says otherwise. A layer's band edges are calculated apart, in the same functional on a k-mesh, and lined up by the potential at its inner atoms. They are the bulk material's, and lack a thin layer's confinement, though a monolayer's are those of the lone sheet. A crystal's have r²SCAN's shift from spin–orbit coupling, which nothing else has, and a glass's lie in the tails of its bands. Against 10 measured activation energies of H₂'s reaction with dangling bonds and of the H's loss, with zero-point terms, HSE06 was 0.35 eV off on average (16% of their size). That missed our marks, but beat predicting no change between like cases. The others' mean misses were: HISS 0.36 eV (17%), r²SCAN 0.39 eV (18%). At the Si and Ge of a channel, its barriers counted from H₂ in the gas were on average 0.33 eV too low (21%), and its energies to free an H atom 0.48 eV too high (18%). Some of the measured barriers count from H₂ dissolved in the oxide, which could move that first error by 0.1 eV (6%) either way. Those are all in Si, SiGe, SiC or SiO₂, and no other material's, passivant's or step's energy was checked. r²SCAN's anharmonic X–H stretches were on average 2.6% from 12 measured ones, some of them on free surfaces. That failed our check, as it did no better between like cases than predicting no change. Against 10 measured levels of dangling bonds at Si and SiC under SiO₂, HSE06 was 0.58 eV off on average (28% of the gap). That failed our check, as it did no better between like cases than predicting no change. On Si its +1/0 levels were on average 0.31 eV too low (28%), and its 0/−1 levels 0.13 eV too high (12%). On SiC those of a C adatom over a second-layer C, which may not be the measured centre, were 2.01 eV too high (62%). Against 46 measured levels of main-group defects in bulk crystals, placed in the middle of such stacks' channels, HSE06 gave a value for 43, and was 0.13 eV off on average (7% of the gap). That missed our marks, but beat predicting no change between like cases. Against 24 measured levels of transition metals placed likewise, HSE06 was 0.18 eV off on average (13% of the gap). That passed our check. Against 9 measured levels in insulators, which are less surely assigned, HSE06 gave a value for 7, and was 0.54 eV off on average (8% of the insulator's calculated gap), mostly too low. That missed our marks, but beat predicting no change between like cases. Against 36 measured valence offsets at insulators, HSE06 was 0.73 eV off on average (36% of their size), mostly too low. That missed our marks, but beat predicting no change between like cases. HSE06's isotropic hyperfine couplings were a median of 22% from 9 measured ones. That missed our marks, but beat predicting no change between like cases. For Al₂O₃ on Si(001), the HSE06 barrier for holes from Si into amorphous Al₂O₃, as a mean over its interfaces, is 0.44 eV (14%) under the median of 4 laboratories' measurements, which span 0.8 eV. For Al₂O₃ on Si(001), the HSE06 barrier for electrons from the valence edge of Si into amorphous Al₂O₃, as a mean over its interfaces, is 0.74 eV (22%) under the median of 2 laboratories' measurements. On Al₂O₃ on Si(001): The disorder of so small a cell leaves a built-in field of about 0.7 V/nm in the film, in HSE06, which shifts its levels with depth."], "members": [{"member": "a dangling bond on Si, backed by three Si, at H108, 0.9 Å into the Si from interface 1, the upper (001) face of Si under Al₂O₃", "note": "At mid-gap HSE06 has the charge 0 when bare, and −1 with the passivant. The stack was built round an H atom at this site, so a larger passivant may have less room than one that was there as the insulator grew. In HSE06 the passivant isn't only a cap, as it also bonds to other atoms: in charge −1, Al127. Such a charge's energies aren't those of one bond.", "HSE06": 6.36, "HISS": 6.38, "r²SCAN": 6.67}, {"member": "a dangling bond on Si, backed by two Si and one O, at H120, 0.6 Å into the Si from interface 2, the lower (001) face of Si under Al₂O₃", "note": "At mid-gap HSE06 has the charge −1 when bare, and −1 with the passivant. The stack was built round an H atom at this site, so a larger passivant may have less room than one that was there as the insulator grew. In HSE06 the passivant isn't only a cap, as it also bonds to other atoms: in charge −1, Al145. Such a charge's energies aren't those of one bond. Bare: In charge 0 the atoms ended in different forms in HSE06 and r²SCAN, so part of their difference is one of structure.", "HSE06": 7.53, "HISS": 7.61, "r²SCAN": 7.76}], "agreement": {"margin": 0.05, "all methods": {"on_each_member's_sign": {"agree": 2, "disagree": 0}, "on_each_pair's_order": {"agree": 1, "disagree": 0}}, "HISS against HSE06": {"on_each_member's_sign": {"agree": 2, "disagree": 0}, "on_each_pair's_order": {"agree": 1, "disagree": 0}, "mean_difference": 0.05, "mean_absolute_difference_as_percent_of_the_mean_size": 0.7, "mean_absolute_difference_in_changes_between_members_as_percent_of_their_mean_size": 5.1}, "r²SCAN against HSE06": {"on_each_member's_sign": {"agree": 2, "disagree": 0}, "on_each_pair's_order": {"agree": 1, "disagree": 0}, "mean_difference": 0.27, "mean_absolute_difference_as_percent_of_the_mean_size": 3.9, "mean_absolute_difference_in_changes_between_members_as_percent_of_their_mean_size": 6.8}}}, {"quantity": "the energy that passivation takes up, in eV, with atoms exchanged with their elements and the Fermi level at mid-gap in Si", "methods_and_checks": ["Plane-wave PAW DFT, with waves that fade out about a cutoff of 510 eV and end at 561, the one k-point (¼, ¼, ¼) and 0.01 eV of Gaussian smearing. The meta-GGA r²SCAN and the screened hybrid HSE06 each relaxed all the atoms, at a fixed lattice. The learned potential PET-MAD proposed the forms. Each defect is in its lowest held charge, and a group such as OH is whole unless a note says otherwise. A layer's band edges are calculated apart, in the same functional on a k-mesh, and lined up by the potential at its inner atoms. They are the bulk material's, and lack a thin layer's confinement, though a monolayer's are those of the lone sheet. A crystal's have r²SCAN's shift from spin–orbit coupling, which nothing else has, and a glass's lie in the tails of its bands. Against 10 measured activation energies of H₂'s reaction with dangling bonds and of the H's loss, with zero-point terms, HSE06 was 0.35 eV off on average (16% of their size). That missed our marks, but beat predicting no change between like cases. The others' mean misses were: HISS 0.36 eV (17%), r²SCAN 0.39 eV (18%). At the Si and Ge of a channel, its barriers counted from H₂ in the gas were on average 0.33 eV too low (21%), and its energies to free an H atom 0.48 eV too high (18%). Some of the measured barriers count from H₂ dissolved in the oxide, which could move that first error by 0.1 eV (6%) either way. Those are all in Si, SiGe, SiC or SiO₂, and no other material's, passivant's or step's energy was checked. r²SCAN's anharmonic X–H stretches were on average 2.6% from 12 measured ones, some of them on free surfaces. That failed our check, as it did no better between like cases than predicting no change. Against 10 measured levels of dangling bonds at Si and SiC under SiO₂, HSE06 was 0.58 eV off on average (28% of the gap). That failed our check, as it did no better between like cases than predicting no change. On Si its +1/0 levels were on average 0.31 eV too low (28%), and its 0/−1 levels 0.13 eV too high (12%). On SiC those of a C adatom over a second-layer C, which may not be the measured centre, were 2.01 eV too high (62%). Against 46 measured levels of main-group defects in bulk crystals, placed in the middle of such stacks' channels, HSE06 gave a value for 43, and was 0.13 eV off on average (7% of the gap). That missed our marks, but beat predicting no change between like cases. Against 24 measured levels of transition metals placed likewise, HSE06 was 0.18 eV off on average (13% of the gap). That passed our check. Against 9 measured levels in insulators, which are less surely assigned, HSE06 gave a value for 7, and was 0.54 eV off on average (8% of the insulator's calculated gap), mostly too low. That missed our marks, but beat predicting no change between like cases. Against 36 measured valence offsets at insulators, HSE06 was 0.73 eV off on average (36% of their size), mostly too low. That missed our marks, but beat predicting no change between like cases. HSE06's isotropic hyperfine couplings were a median of 22% from 9 measured ones. That missed our marks, but beat predicting no change between like cases. For Al₂O₃ on Si(001), the HSE06 barrier for holes from Si into amorphous Al₂O₃, as a mean over its interfaces, is 0.44 eV (14%) under the median of 4 laboratories' measurements, which span 0.8 eV. For Al₂O₃ on Si(001), the HSE06 barrier for electrons from the valence edge of Si into amorphous Al₂O₃, as a mean over its interfaces, is 0.74 eV (22%) under the median of 2 laboratories' measurements. On Al₂O₃ on Si(001): The disorder of so small a cell leaves a built-in field of about 0.7 V/nm in the film, in HSE06, which shifts its levels with depth."], "members": [{"member": "a dangling bond on Si, backed by three Si, at H108, 0.9 Å into the Si from interface 1, the upper (001) face of Si under Al₂O₃", "note": "At mid-gap HSE06 has the charge 0 when bare, and −1 with the passivant. The stack was built round an H atom at this site, so a larger passivant may have less room than one that was there as the insulator grew. In HSE06 the passivant isn't only a cap, as it also bonds to other atoms: in charge −1, Al127. Such a charge's energies aren't those of one bond.", "HSE06": -3.65, "HISS": -3.85, "r²SCAN": -3.84}, {"member": "a dangling bond on Si, backed by two Si and one O, at H120, 0.6 Å into the Si from interface 2, the lower (001) face of Si under Al₂O₃", "note": "At mid-gap HSE06 has the charge −1 when bare, and −1 with the passivant. The stack was built round an H atom at this site, so a larger passivant may have less room than one that was there as the insulator grew. In HSE06 the passivant isn't only a cap, as it also bonds to other atoms: in charge −1, Al145. Such a charge's energies aren't those of one bond. Bare: In charge 0 the atoms ended in different forms in HSE06 and r²SCAN, so part of their difference is one of structure.", "HSE06": -4.81, "HISS": -5.08, "r²SCAN": -4.93}], "agreement": {"margin": 0.05, "all methods": {"on_each_member's_sign": {"agree": 2, "disagree": 0}, "on_each_pair's_order": {"agree": 1, "disagree": 0}}, "HISS against HSE06": {"on_each_member's_sign": {"agree": 2, "disagree": 0}, "on_each_pair's_order": {"agree": 1, "disagree": 0}, "mean_difference": -0.235, "mean_absolute_difference_as_percent_of_the_mean_size": 5.6, "mean_absolute_difference_in_changes_between_members_as_percent_of_their_mean_size": 6.0}, "r²SCAN against HSE06": {"on_each_member's_sign": {"agree": 2, "disagree": 0}, "on_each_pair's_order": {"agree": 1, "disagree": 0}, "mean_difference": -0.155, "mean_absolute_difference_as_percent_of_the_mean_size": 3.7, "mean_absolute_difference_in_changes_between_members_as_percent_of_their_mean_size": 6.0}}}]}